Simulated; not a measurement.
{"formula": "La2Ti4O11", "space_group": "C2/c", "property": "band gap under pressure", "method": {"name": "r²SCAN, from cells of slightly less and more volume with the shape and atoms relaxed, at 0 K", "program": "dft", "known_error": "In our tests of r²SCAN on nine mostly stiff crystals without moments, the gap's dE/d ln V was on average 1.0 eV from the measured one and its dE/dP 7 meV per GPa, though a soft crystal's error per GPa can be many times that."}, "notes": ["The remaining notes are on the crystal's structure and ground state.", "In a wide-gap oxide of Ti, V, Nb, Ta, Mo or W, the gap in r²SCAN is typically 0 to 15% below the measured edge of absorption, by our tests."], "caution": "Some of these results are doubtful; see the notes after them.", "structure": {"cell": {"a": 13.886, "b": 5.088, "c": 12.91, "beta": 109.36}, "sites": [["La", "8f", 0.1979, 0.0058, 0.0965], ["Ti", "8f", 0.0299, 0.4535, 0.9029], ["Ti", "8f", 0.1071, 0.0488, 0.3114], ["O", "4e", 0, 0.3391, 0.25], ["O", "8f", 0.0428, 0.1478, 0.6696], ["O", "8f", 0.0673, 0.3546, 0.0556], ["O", "8f", 0.1352, 0.2721, 0.438], ["O", "8f", 0.155, 0.2368, 0.9042], ["O", "8f", 0.2161, 0.1476, 0.2808]], "relaxed_in": "r²SCAN", "starting_structure": "a guess, made by putting other elements into another crystal's structure, and relaxing or resizing it with learned potentials"}, "values": {"gap_slope_with_pressure_meV_per_GPa": 7.0, "gap_slope_with_log_volume_eV": -0.97, "least_direct_gap_slope_with_log_volume_eV": -1.13, "hydrostatic_bulk_modulus_GPa": 140}, "ground_state": {"method": "r²SCAN", "program": "dft", "energy_above_hull_meV_per_atom": 0, "band_gap_eV": 3.64, "magnetic_order": "none"}, "notes_on_the_results": {"notes": ["With 2% less and more volume (steps of 0.02 in ln V), and the shape and atoms relaxed, the pressure changes by +2.94 and −2.65 GPa, which is a bulk modulus of 140 GPa. Each 1% of volume changes a by 0.60%, b by 0.18% and c by 0.27%, and the angles too.", "The r²SCAN gap changes by +20 meV when squeezed and by −19 meV when stretched, so dE/d ln V is −0.97 eV and dE/dP is 7.0 meV per GPa.", "The least direct gap changes by +24 meV when squeezed and by −22 meV when stretched, so its dE/d ln V is −1.13 eV and its dE/dP is 8.1 meV per GPa.", "A slope of under 1 eV in the volume is within the method's error, so even its sign is unsure."]}, "run_times": {"this_property": ["r²SCAN relaxation in a fixed cell, 9 runs (34 atoms, 120 k-points): from 34 s (2 steps) to 65 s (6 steps) on 16 vCPUs (AMD EPYC), summing to 7.8 min.", "r²SCAN single point with band energies, 3 runs (34 atoms): from 11 s (25 k-points, bands at 27 k-points) to 17 s (30 k-points, bands at 28 k-points) on 16 vCPUs (AMD EPYC), summing to 42 s.", "Together these used 2.3 vCPU-hours."]}}